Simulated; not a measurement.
{"formula": "CsFeVSe3", "space_group": "P2_1/m", "property": "relaxed structure and formation energy", "method": {"name": "r²SCAN", "program": "dft", "known_error": "On magnetic metals in our tests, it missed measured formation enthalpies by 0.08 eV per atom and volumes by 2% on average. Its competing phases and elements may have used any of our builds. Put on one zero, their energies agreed within 0.13 meV per atom in nine of ten, but about one magnetic run in fifty ended in another state."}, "notes": ["A learned potential took the relaxation's first steps, and DFT finished it. No distortion of lower symmetry was looked for, except any that an order of spins or orbitals brings, so the crystal may be unstable against one.", "The hull is built from a list of measured and predicted phases of these elements, in the same method. Most of those were relaxed by a learned potential and then loosely by DFT, which in a few left the potential's cell as it was.", "In our tests the cohesive energies of 22 transition metals missed by 0.4 eV per atom on average, and a compound carries its elements' errors in proportion.", "The states at the Fermi level are averaged over about 0.1 eV.", "A label such as Se1 counts that element's sites, in the structure's order.", "Our list of phases has no other structure of this formula, so none was compared.", "Without a U, r²SCAN can turn an insulating sulfide or selenide with moments into a metal, as r²SCAN did GaV₄S₈ in our tests, though most such metals had no gap in HSE06 either.", "r²SCAN can give a metal moments that are too large, or that the real one lacks, and can choose the wrong order."], "structure": {"cell": {"a": 9.251, "b": 3.787, "c": 10.156, "beta": 117.41}, "sites": [["Cs", "2e", 0.0117, 0.25, 0.2515], ["Fe", "2e", 0.5176, 0.25, 0.5992], ["V", "2e", 0.4754, 0.25, 0.1538], ["Se", "2e", 0.3477, 0.25, 0.8692], ["Se", "2e", 0.6678, 0.25, 0.4432], ["Se", "2e", 0.7213, 0.25, 0.8518]], "relaxed_in": "r²SCAN", "before_relaxation": {"source": "a calculated one from the Open Quantum Materials Database", "space_group": "P2_1/m", "cell": {"a": 9.041, "b": 3.695, "c": 9.719, "beta": 113.67}, "sites": [["Cs", "2e", 0.0038, 0.25, 0.2648], ["Fe", "2e", 0.5207, 0.25, 0.605], ["V", "2e", 0.4714, 0.25, 0.1732], ["Se", "2e", 0.3589, 0.25, 0.8814], ["Se", "2e", 0.6746, 0.25, 0.4404], ["Se", "2e", 0.7297, 0.25, 0.8511]]}}, "values": {"formation_energy_eV_per_atom": -0.963, "energy_above_hull_meV_per_atom": 66, "cohesive_energy_eV_per_atom": 3.9, "band_gap_eV": 0.0, "states_at_fermi_level_per_eV_per_atom": 0.22, "unenhanced_sommerfeld_coefficient_mJ_per_K2_per_mol_of_atoms": 0.51, "density_g_per_cm3": 5.01, "volume_Å3_per_atom": 26.32, "magnetic_order": "ferrimagnetic", "kind_of_order_is_decided_in_this_method": true, "net_moment_μB_per_formula_unit": 1.98, "dimensions_of_bonding": 3, "is_polar": false, "nearest_neighbours_Å": {"Fe–Se": 2.38, "V–Se": 2.57, "Cs–Se": 3.52}, "neighbours": {"Cs": "8 Se (7 at 3.52 to 3.70 and 1 at 4.43 Å), 2 Cs at 3.79 Å and 3 Fe (2 at 4.33 and 1 at 4.38 Å) [2 more Se at 5.29 Å]", "Fe": "4 Se (1 at 2.38, 2 at 2.46 and 1 at 2.54 Å), 2 Fe at 2.67 Å and 2 V at 3.12 Å [FeSe₄ tetrahedron, angles 101 to 115°]", "V": "6 Se at 2.57 to 2.64 Å and 2 Fe at 3.12 Å [VSe₆ octahedron, angles 83 to 97°]", "Se1": "3 V (1 at 2.57 and 2 at 2.58 Å) and 2 Cs at 3.52 Å", "Se2": "3 Fe (2 at 2.46 and 1 at 2.54 Å), 1 V at 2.64 Å and 3 Cs (2 at 3.68 and 1 at 4.43 Å)", "Se3": "1 Fe at 2.38 Å, 2 V at 2.61 Å and 3 Cs (2 at 3.63 and 1 at 3.70 Å)"}, "shortest_distances_of_other_pairs_Å": {"V–V": 3.79}, "lowest_mixture_of_other_formulas": [{"formula": "Cs2FeVSe4", "space_group": "Fddd", "share_of_atoms": 0.444, "formation_energy_eV_per_atom": -1.16, "structure_is_by_analogy": true}, {"formula": "CsFe2Se3", "space_group": "Cmcm", "share_of_atoms": 0.333, "formation_energy_eV_per_atom": -0.837, "structure_is_from": "the Materials Project"}, {"formula": "VSe", "space_group": "P6_3/mmc", "share_of_atoms": 0.222, "formation_energy_eV_per_atom": -1.059, "structure_is_from": "the Materials Project"}], "energy_above_that_mixture_meV_per_atom": 66}, "notes_on_the_results": {"notes": ["Through its 4 Se, Fe shares edges with 2 Fe and 2 V, and corners with 2 Fe (Fe–Se–Fe 101°) and 1 V. Through its 6 Se, V shares edges with 2 Fe and 4 V, and a corner with 1 Fe. That count leaves out Cs.", "The formation energy is relative to bcc Cs, ferromagnetic bcc Fe, bcc V and trigonal Se.", "It has no gap, as the valence and conduction bands overlap, by at least 0.23 eV."]}, "run_times": {"relaxation_and_ground_state": ["The learned potential PET-OMat, first guess at the structure, which DFT may not use (12 atoms): 10 s on 4 vCPUs (Intel Xeon).", "r²SCAN single point, 2 runs (12 atoms): 18 s (120 k-points, light settings) and 37 s (36 k-points, spin-polarised) on 4 vCPUs (Intel Xeon).", "r²SCAN single point, 33 runs (spin-polarised): from 11 s (12 atoms, 120 k-points, light settings) to 3.6 min (24 atoms, 175 k-points) on 16 vCPUs (Intel Xeon), summing to 24 min.", "r²SCAN relaxation (12 atoms, 140 k-points, spin-polarised, 10 steps): 4.8 min on 16 vCPUs (Intel Xeon).", "r²SCAN relaxation, 3 runs (24 atoms, spin-polarised): from 39 s (36 k-points, 7 steps) to 3.3 min (64 k-points, 6 steps) on 16 vCPUs (Intel Xeon), summing to 5.3 min.", "r²SCAN single point with band energies, 4 runs (12 atoms, 280 k-points, spin-polarised): from 26 s (bands at 216 k-points) to 43 s (bands at 16 k-points) on 16 vCPUs, summing to 2.4 min.", "Together these used 9.7 vCPU-hours."]}}